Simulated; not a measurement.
{"formula": "HgZn(SCN)4", "space_group": "I-4", "property": "effective masses", "method": {"name": "r²SCAN without spin–orbit coupling or phonons, as the bare bands' conductivity masses, averaged over each edge's carriers at 300 K", "program": "The DFT code and BoltzTraP2 26.3.1", "known_error": "We have no test on bands as narrow as its holes', whose masses depend strongly on the functional, and whose real carriers often hop as small polarons, while in our tests the electrons' masses of 12 semiconductors were 8% off HSE06's."}, "notes": ["A carrier's mass is the harmonic mean over directions.", "The distance to the next band is the least at one k-point, among the states within 0.1 eV of the edge.", "A density-of-states mass gives the effective density of states at 300 K, and can lie under the conductivity mass where a band isn't parabolic.", "Coordinates of k are in the reciprocal axes of the conventional cell.", "The remaining notes are on the crystal's structure and ground state.", "The gap in r²SCAN is typically 20 to 30% too narrow, by our tests."], "values": {"electron_mass_mₑ": 2.7, "electron_masses_by_direction_mₑ": {"in the ab plane": 2.6, "along c": 2.9}, "electron_density_of_states_mass_mₑ": 2.4, "effective_density_of_conduction_states_at_300_K_per_cm3": 9.1e+19, "conduction_bottom_at": "Γ", "distance_to_the_next_conduction_band_eV": 1.7, "hole_mass_mₑ": 6.5, "hole_masses_by_direction_mₑ": {"in the ab plane": 14, "along c": 3.2}, "hole_density_of_states_mass_mₑ": 9.4, "effective_density_of_valence_states_at_300_K_per_cm3": 7.2e+20, "valence_top_at": "zone-boundary point k = (0.5, 0, 0.5)", "distance_to_the_next_valence_band_eV": 0.11}, "structure": {"cell": {"a": 11.131, "c": 4.587}, "sites": [["Hg", "2a", 0, 0, 0], ["Zn", "2c", 0, 0.5, 0.25], ["C", "8g", 0.0743, 0.2763, 0.8867], ["N", "8g", 0.0447, 0.3617, 0.0146], ["S", "8g", 0.1185, 0.1586, 0.7016]], "relaxed_in": "r²SCAN", "starting_structure": "a measured one from the Crystallography Open Database"}, "ground_state": {"method": "r²SCAN", "program": "dft", "energy_above_hull_meV_per_atom": 274, "magnetic_order": "none"}, "run_times": {"this_property": ["r²SCAN single point with band energies (14 atoms, 45 k-points, bands at 31 k-points): 14 s on 4 vCPUs (AMD EPYC).", "r²SCAN single point with band energies, 3 runs (14 atoms, 45 k-points): from 13 s (bands at 207 k-points) to 20 s (bands at 320 k-points) on 16 vCPUs (AMD EPYC), summing to 51 s.", "BoltzTraP2, band interpolation and Boltzmann transport (14 atoms, 5 bands, 198 irreducible k-points): 4 s on 4 vCPUs (AMD EPYC).", "Together these used 15 vCPU-minutes."]}}